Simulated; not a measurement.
{"formula": "B4C", "space_group": "R-3m", "property": "sound speeds, the Debye temperature, and rough estimates of the thermal conductivity", "method": {"name": "Christoffel's equation for sound, starting from the crystal as relaxed in PBE+D3", "program": "dft", "run_in": "PBE+D3", "by_quantity": ["Debye temperature, longitudinal speed of sound, transverse speed of sound: PBE+D3, from the elastic constants"], "in_general": "The elastic constants, from strained cells in the ground state's own method, give the speeds and the Debye temperature. Cahill's model gives the conductivity of a glass, and Slack's formula a rough one for the crystal, with no scattering calculated and the anharmonicity guessed from Poisson's ratio. In our test on 51 measured crystals, with r²SCAN's elastic constants, Slack's was typically off by a factor of 2.6, either way. The ground state's own program gives the stresses. Our own scripts fit the elastic constants to them, and apply the published formulas.", "caveats": ["This is the ideal B₁₂(CCC) structure that was first published. Real boron carbide has mostly B₁₁C icosahedra and C–B–C chains, and a model of that is calculated apart."]}, "values": {"longitudinal_sound_speed_of_a_polycrystal_in_km/s": 13.65, "shear_sound_speed_of_a_polycrystal_in_km/s": 8.41, "Debye_mean_of_the_sound_speeds_in_km/s": 9.24, "highest_sound_speed_in_any_direction_in_km/s": 14.51, "lowest_sound_speed_in_any_direction_in_km/s": 7.41, "acoustic_impedance_of_a_polycrystal_in_MRayl": 34.4, "Debye_temperature_from_the_elastic_constants_in_K": 1419, "least_lattice_thermal_conductivity_at_300_K_by_Cahill's_model_in_W/(m_K)": 1.88, "lattice_thermal_conductivity_at_300_K_by_Slack's_formula_in_W/(m_K)": 69.2}, "structure": {"cell": {"a": 5.609, "c": 12.034}, "sites": [["B", "18h", 0.1079, 0.8921, 0.386], ["B", "18h", 0.1657, 0.8343, 0.1406], ["C", "3a", 0, 0, 0], ["C", "6c", 0, 0, 0.1105]], "relaxed_in": "PBE+D3", "starting_structure": "a calculated one from the Materials Project"}, "notes_on_the_results": {"notes": ["Sound, from the elastic constants by the DFT code's PBE+D3: in a polycrystal 13.65 km/s lengthwise and 8.41 in shear, from a bulk modulus of 232 GPa, a shear modulus of 178 GPa and a density of 2.52 g/cm³. Its acoustic impedance is 34.4 MRayl.", "The three waves' speeds in km/s are 14.22, 8.94 and 7.41 along a; 14.51, 7.60 and 7.60 along c. Over all directions they range from 7.41 to 14.51.", "Debye temperature: 1419 K, from a mean speed of 9.24 km/s, which is over the single crystal's directions and weights the slowest waves most.", "Cahill's model gives 1.88 W/(m K) at 300 K for the conductivity that its lattice would have as a glass, which is roughly the least that it could have.", "Slack's formula gives 69 W/(m K) at 300 K, for 15 atoms in the primitive cell and a Grüneisen parameter of 1.26, which is only guessed from Poisson's ratio, 0.19. No scattering of phonons was calculated."]}, "run_times": {"this_calculation": ["PBE+D3 relaxation in a fixed cell for the elastic constants, 4 runs (15 atoms, 175 k-points, 5 steps): 5 to 35 s each on 16 vCPUs, summing to 54 s.", "PBE+D3 relaxation in a fixed cell for the elastic constants (15 atoms, 175 k-points, 1 step): 8 s on 4 vCPUs (Intel Xeon).", "Together these used 15 vCPU-minutes."]}}